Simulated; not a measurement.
{"formula": "CdZn3Te4", "space_group": "P-43m", "property": "point defect", "of": {"defect": "Li on Cd's site"}, "method": {"name": "HSE06 supercell at one k-point, with the atoms held where r²SCAN+rVV10 left them after a search in PBEsol, and corrected for its size", "program": "VASP 6.6.1, with our DFT code for the band gap and the permittivities, and pydefect 0.10.1 for the correction", "known_error": "Only two deep acceptors' levels were checked, which were 0.06 and 0.13 eV deeper than measured."}, "notes": ["Charges from +1 to −1 were calculated, in a supercell of 48 atoms whose images lie 10.7 Å apart. There, at one mean-value k-point, away from Γ, VASP relaxed eight defect structures with PBEsol, and then, with r²SCAN+rVV10, the best at each charge that the defect held. A relaxation stops, often at its first step in the second functional, once it is predicted to gain under 4 meV more in the first or 8 meV in the second, and that gain is counted. One that runs out of steps may have up to 50 meV left. The size correction (after Kumagai and Oba) uses a static permittivity of 10.5.", "Only the nearest neighbours are listed, so longer bonds may be left out.", "A shallow level's depth isn't the hybrid's own, since the model takes its mass and permittivity from the study in r²SCAN.", "The remaining notes are on the crystal's structure and ground state.", "The gap in r²SCAN+rVV10 is typically 20 to 30% too narrow, by our tests.", "With spin–orbit coupling a gap in r²SCAN+rVV10 is usually too narrow, so it needn't be nearer the real one than the gap without."], "caution": "Some of these results are doubtful; see the notes after them.", "values": {"host_band_gap_eV": 2.04, "stable_charges": [0, -1], "transition_levels": [{"charges": "0/-1", "above_valence_band_eV": 0.08, "below_conduction_band_eV": 1.96, "kind": "shallow acceptor"}]}, "structure": {"cell": {"a": 6.192}, "sites": [["Cd", "1a", 0, 0, 0], ["Zn", "3c", 0, 0.5, 0.5], ["Te", "4e", 0.2598, 0.2598, 0.2598]], "relaxed_in": "r²SCAN+rVV10", "starting_structure": "an ordered model of a disordered alloy, made by putting other elements into a structure from the Materials Project or the Crystallography Open Database and relaxing it with the learned potential PET-OMat"}, "ground_state": {"method": "r²SCAN+rVV10", "program": "our DFT code", "energy_above_hull_meV_per_atom": 11, "magnetic_order": "none"}, "notes_on_the_results": {"notes": ["VASP then ran HSE06 on two of the defect's structures and on the perfect cell, with the atoms held. Those are the states that were stable in r²SCAN or might become so, and the hybrid hasn't tested any other charge. The valence-band top is the perfect cell's highest level, moved by r²SCAN's step from its k-point to the true top, and the gap of 2.0 eV is HSE06's by our DFT code. These values leave out spin–orbit coupling, which narrows the ground state's gap by 0.27 eV.", "As the Fermi level rises through the gap, the defect's charge goes from 0 to −1. (0/−1) is shallow: no deeper state of its hole was found, and a hydrogen-like model with a calculated band mass of 0.63 free-electron masses binds it by roughly 0.078 eV. No positive state was found to be stable in the gap.", "Counting from the valence-band top, the study from r²SCAN+rVV10's energies, in the same gap, has (0/−1) shallow, about 0.078 eV from the valence-band top by a hydrogen-like model.", "At a charge of −1, it has 4 Te at 2.67 Å, where Cd had 4 Te at 2.79 Å.", "In HSE06 some of the charge is in a band at a charge of 0, so that state is left out.", "These further numbers aren't settled. A state at a charge of 0 isn't counted, since some of the charge is in a band. If it is counted, then by HSE06's own states, at 0 and −1, (0/−1) lies 0.21 eV inside the valence band. The energy of so spread a hole depends on the cell. At its one k-point, the perfect crystal's highest filled level lies 0.50 eV below the valence-band top, and the hole gains up to 0.09 eV by exchange with itself."]}, "run_times": {"this_property": ["Our DFT code, r²SCAN single point, 2 runs (8 atoms): 6 s (54 k-points) and 10 s (256 k-points) on 4 vCPUs (AMD EPYC).", "Our DFT code, r²SCAN single point with band energies, 3 runs (8 atoms): from 6 s (5×5×5 k-mesh, bands at 4 k-points) to 10 s (54 k-points, bands at 19 k-points) on 4 vCPUs (AMD EPYC), summing to 25 s.", "Our DFT code, HSE06 single point with band energies (8 atoms, 54 k-points, bands at 1 k-point): 18 s on 16 vCPUs (AMD EPYC).", "Our DFT code, r²SCAN DFPT Γ-point phonons, permittivity and Born charges with their ground state (8 atoms, 54 k-points, 6×6×6 k-mesh for the density and further k-points of its own for the field's response): 75 s on 4 vCPUs (AMD EPYC).", "pydefect, finite-size charge corrections, 12 runs: 1 to 3 s each on 4 vCPUs, summing to 25 s.", "Its runs, timed or not, include those on the perfect crystal, and the semilocal search for the defect's structures."]}}